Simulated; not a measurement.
{"formula": "SrSc2O4", "space_group": "Pnma", "property": "dielectric response", "method": {"name": "r²SCAN perturbation theory, at 0 K", "program": "our DFT code", "known_error": "In our tests against measurements, in r²SCAN, electronic permittivities under 5, in transition metals' compounds, were typically 10% off (4 crystals), and static ones under 20 were 4% off (85, mostly measured at room temperature)."}, "notes": ["The indices and the reflectance, at normal incidence, hold well below the gap and above the vibrations, and the polarisability is by Clausius and Mossotti's relation. A single permittivity is a mean over directions, and the single index and the reflectance follow from the mean electronic permittivity. The principal indices are listed lowest first, and the birefringence is their spread.", "Tensors have x along a and y in the plane of a and b, and a Born tensor is that of the atom at its site's listed position, with a row for each direction of the field. An element's sites are numbered in the structure's order.", "The listed frequencies are harmonic, at Γ and transverse, with each degenerate set given once. Stability away from Γ wasn't calculated.", "The remaining notes are on the crystal's structure and ground state.", "The gap in r²SCAN is typically 20 to 30% too narrow, by our tests."], "caution": "The crystal's structure or ground state is in some doubt; see the notes after the results.", "values": {"static_permittivity": 18.5, "electronic_permittivity": 4.19, "ionic_permittivity": 14.3, "refractive_index": 2.05, "principal_refractive_indices": [2.011, 2.05, 2.078], "birefringence": 0.067, "reflectance_below_the_gap": 0.118, "electronic_polarisability_Å3_per_formula_unit": 10.7, "static_permittivity_tensor": [[16.2, 0, 0], [0, 21.2, 0], [0, 0, 18.0]], "electronic_permittivity_tensor": [[4.04, 0, 0], [0, 4.32, 0], [0, 0, 4.2]], "born_charges_e": [{"site": "Sr", "mean": 2.51, "tensor": [[2.71, 0, 0.05], [0, 2.31, 0], [0.08, 0, 2.52]]}, {"site": "Sc1", "mean": 3.81, "tensor": [[3.35, 0, -0.19], [0, 4.05, 0], [-0.11, 0, 4.02]]}, {"site": "Sc2", "mean": 3.75, "tensor": [[3.5, 0, -0.34], [0, 4.22, 0], [-0.2, 0, 3.54]]}, {"site": "O1", "mean": -2.49, "tensor": [[-2.3, 0, -0.02], [0, -2.66, 0], [0.08, 0, -2.51]]}, {"site": "O2", "mean": -2.55, "tensor": [[-3.0, 0, -0.06], [0, -2.67, 0], [-0.1, 0, -1.97]]}, {"site": "O3", "mean": -2.48, "tensor": [[-2.29, 0, -0.01], [0, -2.66, 0], [-0.04, 0, -2.48]]}, {"site": "O4", "mean": -2.56, "tensor": [[-1.97, 0, 0.37], [0, -2.59, 0], [0.54, 0, -3.11]]}], "infrared_active_frequencies_cm-1": [104, 111, 122, 141, 154, 176, 196, 196, 222, 237, 263, 276, 280, 292, 304, 325, 331, 340, 347, 353, 370, 395, 396, 413, 436, 451, 546, 556, 598, 605, 639, 644], "permittivity_that_each_adds": [0.01, 0.0, 0.08, 0.15, 0.01, 0.07, 0.22, 1.29, 1.13, 0.01, 0.22, 0.02, 0.0, 5.33, 0.43, 0.11, 1.78, 0.01, 1.28, 0.08, 0.85, 0.03, 0.78, 0.33, 0.01, 0.03, 0.0, 0.01, 0.0, 0.0, 0.0, 0.0], "other_optical_frequencies_cm-1": [91, 102, 107, 115, 119, 136, 137, 145, 148, 156, 158, 176, 184, 187, 201, 255, 256, 273, 280, 295, 297, 300, 311, 313, 317, 347, 348, 355, 360, 365, 366, 368, 395, 396, 397, 398, 401, 410, 411, 428, 458, 462, 484, 487, 545, 566, 596, 631, 637], "highest_polar_longitudinal_frequency_cm-1": 668}, "structure": {"cell": {"a": 9.696, "b": 3.186, "c": 11.296}, "sites": [["Sr", "4c", 0.2447, 0.25, 0.1536], ["Sc", "4c", 0.0697, 0.25, 0.39], ["Sc", "4c", 0.0787, 0.25, 0.8939], ["O", "4c", 0.0745, 0.25, 0.5738], ["O", "4c", 0.2925, 0.25, 0.8403], ["O", "4c", 0.3834, 0.25, 0.5204], ["O", "4c", 0.4783, 0.25, 0.2834]], "relaxed_in": "r²SCAN", "starting_structure": "a calculated one from the Alexandria database"}, "ground_state": {"method": "r²SCAN", "program": "our DFT code", "energy_above_hull_meV_per_atom": 0, "magnetic_order": "none"}, "notes_on_the_results": {"notes": ["Of the 14.3 that the ions add to the mean permittivity, 5.33 comes from the vibration at 292 cm⁻¹ (kinetic energy 71% O and 26% Sc), 1.78 from that at 331 cm⁻¹ (60% O and 40% Sc) and 1.29 from that at 196 cm⁻¹ (52% Sr, 31% O and 17% Sc). The lowest vibration that adds 0.1 or more is at 141 cm⁻¹ (54% Sc and 39% O), and adds 0.15. The polar vibrations' mean frequency, weighted by what each adds and taken over inverse squares, is 277 cm⁻¹.", "The lowest optical vibration's kinetic energy is 66% Sr and 24% Sc, and the highest one's 73% O and 26% Sc.", "The structure's symmetry forbids piezoelectricity.", "The remaining notes are on the crystal's structure and ground state.", "Only estimates put some other structures of this formula higher, so one may still be lower. They rest partly on a stored DFT result in ABINIT's r²SCAN, shifted by a fit to the scale of our DFT code's r²SCAN, and partly on a structure that a learned potential relaxed, and DFT didn't."]}, "run_times": {"this_property": ["Our DFT code, r²SCAN DFPT Γ-point phonons, permittivity and Born charges with their ground state (28 atoms, 24 k-points, 160-point k-mesh for the field's response in a reduced basis): 16 min on 16 vCPUs (AMD EPYC)."]}}